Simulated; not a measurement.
{"material": "amorphous SiO₂/largely crystalline HfO₂ with an oxide layer of 50% Ce and 50% Ti", "family": "dipole layers between amorphous silica and largely crystalline hafnia", "design": {"dopant": "Ti", "codopant": "Ce", "share": 50}, "added_cations_1e14_per_cm2": {"Ce": 3.63, "Ti": 3.63}, "method": "Learned potentials made this structure. NEP89 quenched the two films, and PET-MAD relaxed them, and then, with every mass set to 25 u, melted the middle of the stack at 5000 K, held it at 3200 K for 4.5 ps, cooled it to 1400 K in 9 ps and then to 100 K, and relaxed it. r²SCAN at 500 eV (PAW, Γ point, dipole correction) then relaxed it for up to 12 steps, towards 0.12 eV/Å. Atoms tagged 0 stayed where the potentials put them, and those tagged 2 moved as one body. The undoped stacks' and crystalline oxides' values were calculated beforehand in the DFT code, with the same PAW files. A threshold shift is the vacuum step of a blank, which is the same stack with a layer of HfO₂, less this stack's.", "check_against_measurements": "This method missed its check: for six elements, differences between mean shifts were 0.32 V off, where 0.25 was allowed and predicting no change gives 0.44. That supports a large change's direction, and not its size. The other quantities are unchecked. No measured shift was compared for Ce. Measured with Ti alone, in other stacks: about +0.25 V for 1 nm of its oxide (Maeng et al., Applied Physics Letters 96, 082905, 2010).", "limits": "There is no silicon channel, gate metal or fixed charge, and the layer was put at the interface by hand. The potentials have no explicit long-range electrostatics. PET-MAD's energies favour large dipoles more than r²SCAN's do, so it probably exaggerates differences between layers. The slab's free faces can set its gap. The melt's height is fixed by an assumed volume for each oxide, which the added thickness mostly repeats.", "note": "This is one small glass. Its step scatters from glass to glass by 0.6 to 1.2 V, depending on the layer, so only the mean of many is a prediction. A state's shares are as the DFT code divides it among the atoms, and another division would give other shares.", "zero_of_the_shifts": "The blank only adds HfO₂ to HfO₂, which should shift nothing, yet its vacuum step lies 0.26 ± 0.05 V from that of the stack with no layer, for an unknown cause. So the zero of these shifts is unsure by about that much, and those from the blank were mostly more negative than the measured ones.", "threshold_shift_of_all_cells_V": {"mean": -0.348, "standard_error": 0.055, "cells": 124, "mean_from_the_stack_with_no_layer": -0.085}, "r2SCAN": {"vacuum_step_hafnia_less_silica_eV": -1.932, "slab_gap_eV": 1.925, "highest_filled_state_shares": {"O": 0.88, "Si": 0.02, "Hf": 0.0, "Ti": 0.01, "Ce": 0.09}, "lowest_empty_state_shares": {"O": 0.04, "Si": 0.0, "Hf": 0.0, "Ti": 0.0, "Ce": 0.95}, "threshold_shift_V": 0.34, "largest_force_left_eV_per_angstrom": 0.206, "dopants": {"Ce": {"effective_coordination_number": 5.12, "oxygen_bond_angstrom": 2.22, "share_of_its_oxygens_on_Si": 0.43, "share_of_its_oxygens_on_Hf": 0.52}, "Ti": {"effective_coordination_number": 4.82, "oxygen_bond_angstrom": 1.895, "share_of_its_oxygens_on_Si": 0.37, "share_of_its_oxygens_on_Hf": 0.63}}, "Si_O_Si_bridges": 40, "oxygens_on_one_Si": 16, "O_O_bonds": 0}, "structure_from_the_learned_potentials": {"cell_angstrom": [10.5, 10.5, 29.0], "elements": "O O O Si O Si O Si O O O Si Si O Si O Si O O Si O O O Si Si O O O Si Si O Si O Si O Si O Si O Si O O Si O Si O O O O Si O O O O O O O O O O Si O Si O Si O O O O O Si O O O O O Hf O Hf Hf Hf Hf O O O O Hf O O Hf O O Hf O O Hf O O Hf O O O Hf O O O O Hf O Hf Hf O O O Hf O Hf O Hf O Hf O O Hf O O O O O O O O O O Hf Hf O Hf O Hf O O Hf O Ti O Ce Ce O Ce O O O O O O O Ti Ti O O O O Ti O O O Ce", "tags": "000101100101110000010110110111000110101010011011010010101100001101010001111121112211212122222212221121112121221222111212111222212112112122122112111111111111111111111111", "positions_angstrom": [[5.747, 2.725, 7.563], [1.735, 3.892, 5.594], [0.318, 4.396, 7.741], [6.143, 3.168, 9.093], [6.294, 5.914, 7.423], [5.066, 1.414, 11.148], [1.727, 3.774, 10.0], [0.259, 4.372, 6.114], [9.318, 0.576, 5.333], [3.271, 2.642, 15.033], [5.131, 6.697, 5.327], [0.452, 8.625, 11.692], [0.82, 4.889, 9.232], [1.027, 1.631, 11.402], [8.843, 1.992, 5.993], [10.344, 5.91, 5.71], [7.461, 5.685, 8.525], [9.013, 8.357, 5.973], [1.593, 8.544, 7.697], [6.473, 7.895, 10.555], [6.5, 4.325, 5.372], [5.797, 8.884, 9.477], [1.749, 8.235, 12.558], [5.953, 2.95, 5.974], [1.758, 7.901, 9.166], [5.484, 7.23, 11.692], [3.918, 0.04, 8.56], [10.084, 5.242, 10.245], [9.888, 5.827, 11.757], [4.323, 8.98, 8.866], [9.634, 3.344, 5.503], [9.035, 6.769, 6.175], [1.346, 0.962, 8.365], [2.166, 2.761, 11.221], [5.937, 2.146, 12.363], [6.416, 5.857, 5.794], [0.662, 8.618, 10.09], [2.049, 9.017, 6.214], [10.25, 10.003, 12.129], [10.226, 0.905, 8.396], [7.134, 6.571, 9.836], [4.352, 7.884, 7.666], [3.193, 3.701, 6.322], [1.642, 6.293, 9.074], [3.071, 3.845, 13.98], [0.735, 9.336, 5.357], [3.18, 8.352, 9.845], [5.353, 4.174, 10.107], [9.304, 1.963, 7.562], [7.192, 10.02, 15.66], [8.743, 6.346, 7.747], [9.842, 10.011, 7.669], [8.426, 6.755, 15.2], [4.4, 3.028, 5.409], [6.698, 9.054, 14.441], [3.531, 5.275, 6.803], [6.06, 1.721, 9.863], [3.605, 2.099, 10.882], [7.236, 1.981, 5.658], [2.794, 10.474, 6.322], [9.833, 9.723, 6.069], [7.792, 6.409, 5.219], [10.07, 0.967, 11.444], [4.047, 8.237, 18.202], [3.943, 6.858, 6.43], [9.632, 0.919, 9.889], [7.516, 4.09, 8.842], [9.799, 7.49, 11.89], [2.828, 7.73, 5.616], [3.059, 2.506, 7.445], [2.815, 0.906, 7.674], [7.518, 8.719, 11.446], [2.085, 8.077, 20.05], [1.941, 0.226, 16.461], [8.37, 5.527, 12.225], [2.21, 3.405, 12.683], [0.42, 5.674, 23.35], [6.041, 9.982, 16.811], [9.88, 6.605, 16.557], [0.497, 1.569, 19.676], [2.171, 8.339, 22.246], [7.419, 5.675, 23.35], [0.238, 7.998, 17.948], [2.178, 0.396, 19.784], [7.421, 6.928, 21.767], [5.49, 0.308, 19.902], [9.17, 8.338, 22.249], [5.62, 2.83, 20.044], [7.418, 4.204, 21.963], [5.667, 3.088, 22.252], [0.419, 9.454, 21.963], [9.168, 4.527, 23.778], [7.421, 0.423, 23.356], [7.418, 1.677, 21.775], [0.544, 5.473, 17.936], [0.42, 0.422, 23.357], [5.674, 9.776, 23.778], [2.17, 4.525, 23.78], [2.152, 4.219, 18.472], [2.195, 2.909, 20.117], [7.422, 9.456, 21.959], [5.849, 8.125, 19.943], [7.504, 6.64, 19.614], [4.8, 10.39, 11.596], [5.664, 1.72, 23.729], [3.495, 7.327, 14.126], [2.168, 6.968, 23.718], [0.394, 6.75, 19.671], [5.669, 6.97, 23.72], [3.918, 5.675, 23.348], [5.549, 4.173, 18.281], [3.916, 4.202, 21.96], [9.168, 9.774, 23.781], [9.171, 1.718, 23.729], [9.065, 3.952, 18.339], [9.193, 8.052, 20.134], [7.29, 4.954, 15.398], [2.167, 1.715, 23.731], [3.659, 1.007, 16.018], [5.667, 4.529, 23.774], [3.86, 1.539, 19.621], [3.819, 5.364, 18.082], [4.453, 4.374, 13.301], [2.167, 3.085, 22.255], [0.419, 6.927, 21.765], [3.92, 6.928, 21.765], [2.172, 9.773, 23.776], [5.623, 5.616, 19.842], [9.172, 6.968, 23.722], [10.331, 10.482, 18.693], [2.135, 5.57, 19.947], [0.419, 1.675, 21.773], [9.246, 5.403, 19.823], [8.262, 7.474, 17.857], [9.168, 3.087, 22.254], [3.939, 6.752, 19.609], [3.916, 1.676, 21.773], [5.672, 8.339, 22.246], [9.134, 4.625, 16.406], [3.922, 0.422, 23.356], [3.924, 9.455, 21.962], [9.121, 2.495, 20.086], [7.247, 1.461, 19.687], [0.42, 4.202, 21.963], [7.46, 1.941, 13.399], [7.604, 10.11, 18.923], [4.131, 8.878, 13.032], [6.021, 4.854, 12.102], [7.52, 3.617, 13.946], [7.797, 7.631, 13.293], [0.649, 5.604, 12.723], [7.311, 0.979, 14.929], [8.617, 9.653, 16.394], [7.352, 5.168, 18.187], [2.302, 5.049, 14.732], [8.925, 1.679, 12.339], [0.697, 7.242, 15.244], [5.485, 9.495, 18.532], [9.006, 9.212, 18.172], [5.76, 4.232, 16.32], [6.393, 6.055, 13.943], [0.444, 2.917, 18.197], [4.056, 10.345, 14.542], [1.747, 6.614, 13.938], [4.016, 0.24, 17.989], [7.43, 2.648, 18.126], [3.759, 2.811, 18.023], [2.021, 9.436, 18.108]]}, "structure_after_r2SCAN": {"cell_angstrom": [10.5, 10.5, 29.0], "elements": "O O O Si O Si O Si O O O Si Si O Si O Si O O Si O O O Si Si O O O Si Si O Si O Si O Si O Si O Si O O Si O Si O O O O Si O O O O O O O O O O Si O Si O Si O O O O O Si O O O O O Hf O Hf Hf Hf Hf O O O O Hf O O Hf O O Hf O O Hf O O Hf O O O Hf O O O O Hf O Hf Hf O O O Hf O Hf O Hf O Hf O O Hf O O O O O O O O O O Hf Hf O Hf O Hf O O Hf O Ti O Ce Ce O Ce O O O O O O O Ti Ti O O O O Ti O O O Ce", "tags": "000101100101110000010110110111000110101010011011010010101100001101010001111121112211212122222212221121112121221222111212111222212112112122122112111111111111111111111111", "positions_angstrom": [[5.747, 2.725, 7.563], [1.735, 3.892, 5.594], [0.318, 4.396, 7.741], [6.124, 3.204, 9.079], [6.294, 5.914, 7.423], [5.066, 1.403, 11.106], [1.709, 3.779, 10.024], [0.259, 4.372, 6.114], [9.318, 0.576, 5.333], [3.663, 2.487, 14.912], [5.131, 6.697, 5.327], [0.36, 8.671, 11.651], [0.811, 4.891, 9.235], [1.016, 1.652, 11.468], [8.843, 1.992, 5.993], [10.344, 5.91, 5.71], [7.461, 5.685, 8.525], [9.013, 8.357, 5.973], [1.593, 8.544, 7.697], [6.582, 8.034, 10.394], [6.5, 4.325, 5.372], [5.866, 8.943, 9.293], [1.625, 8.312, 12.549], [5.953, 2.95, 5.974], [1.758, 7.908, 9.165], [5.585, 7.447, 11.56], [3.918, 0.04, 8.56], [10.064, 5.251, 10.231], [9.838, 5.822, 11.747], [4.339, 8.998, 8.834], [9.634, 3.344, 5.503], [9.035, 6.769, 6.175], [1.346, 0.962, 8.365], [2.181, 2.75, 11.218], [5.887, 2.068, 12.388], [6.416, 5.857, 5.794], [0.663, 8.659, 10.067], [2.049, 9.017, 6.214], [10.135, 10.034, 12.106], [10.226, 0.905, 8.396], [7.152, 6.601, 9.814], [4.352, 7.884, 7.666], [3.193, 3.701, 6.322], [1.646, 6.299, 9.106], [3.262, 3.75, 13.977], [0.735, 9.336, 5.357], [3.203, 8.356, 9.849], [5.318, 4.241, 10.047], [9.304, 1.963, 7.562], [7.261, 10.417, 15.647], [8.743, 6.346, 7.747], [9.842, 10.011, 7.669], [8.457, 7.116, 15.042], [4.4, 3.028, 5.409], [7.079, 9.541, 14.304], [3.531, 5.275, 6.803], [6.088, 1.783, 9.875], [3.598, 2.074, 10.812], [7.236, 1.981, 5.658], [2.794, 10.474, 6.322], [9.833, 9.723, 6.069], [7.792, 6.409, 5.219], [10.028, 1.03, 11.458], [3.964, 8.849, 18.188], [3.943, 6.858, 6.43], [9.642, 0.966, 9.892], [7.516, 4.09, 8.842], [9.777, 7.482, 11.848], [2.828, 7.73, 5.616], [3.059, 2.506, 7.445], [2.815, 0.906, 7.674], [7.667, 8.887, 11.181], [1.992, 8.662, 20.029], [2.196, 0.128, 16.179], [8.313, 5.568, 12.185], [2.362, 3.384, 12.677], [0.334, 6.265, 23.337], [5.904, 10.342, 16.593], [9.815, 7.063, 16.508], [0.418, 2.096, 19.679], [2.085, 8.93, 22.232], [7.333, 6.266, 23.337], [0.145, 8.493, 17.901], [2.122, 0.983, 19.697], [7.334, 7.518, 21.754], [5.406, 0.871, 19.922], [9.083, 8.929, 22.235], [5.608, 3.4, 19.97], [7.332, 4.794, 21.949], [5.58, 3.678, 22.239], [0.332, 10.044, 21.95], [9.082, 5.118, 23.764], [7.335, 1.014, 23.343], [7.331, 2.267, 21.762], [0.366, 5.952, 17.978], [0.333, 1.013, 23.344], [5.588, 10.366, 23.765], [2.083, 5.116, 23.767], [2.044, 4.774, 18.483], [2.094, 3.475, 20.127], [7.336, 10.047, 21.946], [5.722, 8.724, 19.964], [7.415, 7.107, 19.652], [4.805, 10.347, 11.39], [5.578, 2.31, 23.716], [3.462, 6.993, 13.642], [2.082, 7.558, 23.705], [0.285, 7.28, 19.667], [5.583, 7.561, 23.707], [3.832, 6.266, 23.335], [5.335, 4.831, 18.262], [3.83, 4.792, 21.947], [9.081, 10.365, 23.768], [9.085, 2.308, 23.716], [9.019, 4.45, 18.38], [9.097, 8.655, 20.102], [7.308, 5.312, 15.212], [2.081, 2.306, 23.718], [4.008, 0.758, 15.744], [5.581, 5.12, 23.761], [3.804, 2.127, 19.58], [3.644, 6.036, 18.027], [4.6, 4.39, 13.314], [2.081, 3.675, 22.242], [0.333, 7.517, 21.752], [3.834, 7.518, 21.752], [2.086, 10.364, 23.762], [5.445, 6.24, 19.814], [9.086, 7.559, 23.709], [10.209, 10.993, 18.732], [2.025, 6.145, 19.947], [0.333, 2.266, 21.76], [9.208, 5.979, 19.925], [8.132, 7.883, 17.894], [9.081, 3.678, 22.241], [3.796, 7.374, 19.591], [3.83, 2.267, 21.76], [5.586, 8.93, 22.233], [8.978, 5.136, 16.455], [3.835, 1.013, 23.343], [3.838, 10.046, 21.949], [9.057, 3.071, 20.107], [7.194, 2.021, 19.64], [0.333, 4.793, 21.95], [7.417, 2.131, 13.389], [7.43, 10.62, 18.827], [3.866, 8.778, 12.625], [6.011, 5.076, 11.991], [7.387, 3.84, 13.851], [7.78, 7.948, 13.13], [0.581, 5.527, 12.725], [7.312, 1.439, 15.066], [8.609, 10.028, 16.464], [7.28, 5.452, 18.534], [2.371, 4.843, 14.79], [8.903, 1.79, 12.344], [0.824, 7.193, 15.27], [5.438, 10.07, 18.566], [8.92, 9.655, 18.276], [5.832, 4.977, 16.366], [6.37, 6.389, 13.783], [0.417, 3.396, 18.182], [4.166, 10.047, 14.252], [1.762, 6.385, 13.945], [4.038, 0.846, 17.915], [7.592, 2.979, 18.017], [3.692, 3.508, 18.117], [1.934, 9.961, 18.086]]}, "run_times": ["melt and quench of 2 cells with the learned potential PET-MAD, 64 runs (168 atoms): 2,435 to 5,540 s each on 4 vCPUs (AMD EPYC, Intel Xeon).", "r²SCAN relaxation, 128 runs (168 atoms): 388 to 6,854 s each on 16 vCPUs (AMD EPYC, Intel Xeon).", "HSE06 single point, 3 runs (168 atoms): 588 to 840 s each on 16 vCPUs (AMD EPYC)."]}